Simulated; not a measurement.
{"formula": "CuHg2GaSe4", "space_group": "I-4", "property": "plasma frequency and Fermi velocity", "method": {"name": "r²SCAN+rVV10", "program": "The DFT code and BoltzTraP2 26.3.1", "known_error": "In our tests on 28 metals, its plasma frequencies missed the measured ones by 13% in the median and were mostly too high, most of all in the magnets Fe and FeSn, at 1.7 and 2.6 times the measured."}, "notes": ["The remaining notes are on the crystal's structure and ground state.", "r²SCAN+rVV10 puts Cu's and Ag's filled d levels too high, so such a compound's gap is typically 0.6 to 1.1 eV too narrow, and can close."], "caution": "Some of these results are doubtful; see the notes after them.", "values": {"plasma_frequency_eV": null, "rms_fermi_velocity_1e5_m_per_s": null, "resistivity_times_mean_free_path_1e-16_ohm_m2": null}, "structure": {"cell": {"a": 5.9, "c": 11.474}, "sites": [["Cu", "2a", 0, 0, 0], ["Hg", "2b", 0, 0, 0.5], ["Hg", "2c", 0, 0.5, 0.25], ["Ga", "2d", 0, 0.5, 0.75], ["Se", "8g", 0.2115, 0.2487, 0.8768]], "relaxed_in": "r²SCAN+rVV10", "starting_structure": "a calculated one from the Alexandria database"}, "ground_state": {"method": "r²SCAN+rVV10", "program": "dft", "energy_above_hull_meV_per_atom": 10, "magnetic_order": "none"}, "notes_on_the_results": {"notes": ["BoltzTraP2 interpolated the bands from 1098 irreducible k-points. The sums over the Fermi surface are at 300 K, without spin–orbit coupling. The plasma frequency is Drude's, unscreened. All electrons are taken to have one mean free path λ, which isn't calculated. Correlations that make electrons heavier are left out. The figures below failed a check, so they are only a guide, and aren't given as values.", "The plasma frequency is 0.20 eV in the ab plane and 0.19 along c, with a root mean square of 0.20. The root-mean-square velocity is 3.96 × 10⁵ m/s.", "The resistivity times λ is 6600 × 10⁻¹⁶ Ω m² in the ab plane and 7000 along c, with a harmonic mean of 6800. A product of over 999 isn't given as a value, since it is only rough, and the k-mesh's noise can make it far too low.", "With under 0.02 states per eV and atom at the Fermi level the sums are unsure, since the k-meshes may miss or misjudge such small pockets of carriers. The valence and conduction bands overlap by next to nothing, if at all, so the number of carriers depends strongly on the temperature.", "A plasma frequency under 0.2 eV may be mostly the k-mesh's noise."]}, "run_times": {"this_property": ["r²SCAN+rVV10 single point with band energies, 7 runs (8 atoms, 245 k-points): from 16 s (bands at 150 k-points) to 65 s (bands at 1,098 k-points) on 16 vCPUs, summing to 3.3 min.", "BoltzTraP2, band interpolation and Boltzmann transport, 4 runs (8 atoms, 4 bands): from 4 s (67 irreducible k-points) to 9 s (1,098 irreducible k-points) on 4 vCPUs (Intel Xeon), summing to 22 s.", "Together these used 54 vCPU-minutes."]}}